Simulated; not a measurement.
{"formula": "C12H10Br2N2", "space_group": "P2_1/c", "property": "refractive index and optical absorption", "method": {"name": "r²SCAN+rVV10 by independent particles, moved to HSE06's gap, without excitons, local fields, phonons or spin–orbit coupling", "program": "dft", "known_error": "In our tests on three crystals of molecules or rare-gas atoms the refractive index was 6 to 9% too high, partly because their relaxed cells are denser than the measured ones."}, "notes": ["Local fields, which are strong in a molecule or a molecular ion, would lower the index most along its bonds, and can halve the birefringence.", "The onsets rest on HSE06's gap, which is too narrow in such crystals, and leave out excitons, which lower a real edge and so take back much of that error, or reverse it. In our two tests, that gap lay 0.3 and 0.4 eV above the measured edge of absorption.", "Coordinates of k are in the reciprocal axes of the conventional cell.", "The remaining notes are on the crystal's structure and ground state.", "In a crystal of molecules, the gap in r²SCAN+rVV10 was typically 35 to 45% narrower than by G₀W₀ in our tests."], "structure": {"cell": {"a": 11.955, "b": 4.304, "c": 10.873, "beta": 93.65}, "sites": [["C", "4e", 0.0527, 0.0183, 0.4684], ["C", "4e", 0.0568, 0.2086, 0.3647], ["C", "4e", 0.1565, 0.2676, 0.8071], ["C", "4e", 0.2376, 0.6176, 0.9588], ["C", "4e", 0.2488, 0.065, 0.3543], ["C", "4e", 0.3328, 0.6937, 0.5121], ["H", "4e", 0.0178, 0.667, 0.6682], ["H", "4e", 0.1625, 0.1206, 0.7266], ["H", "4e", 0.3044, 0.4872, 0.5579], ["H", "4e", 0.3283, 0.075, 0.3119], ["H", "4e", 0.3948, 0.6396, 0.4462], ["N", "4e", 0.1421, 0.6392, 0.0153], ["Br", "4e", 0.4189, 0.5738, 0.1454]], "relaxed_in": "r²SCAN+rVV10", "starting_structure": "a measured one from the Crystallography Open Database"}, "values": {"refractive_index_at_long_wavelengths": 1.89, "electronic_permittivity": 3.56, "refractive_index_at_589_nm": 1.96, "refractive_index_at_589_nm_by_polarisation": {"along b": 1.77, "along c": 1.96, "along a": 2.12}, "birefringence_at_long_wavelengths": 0.294, "birefringence_at_589_nm": 0.353, "abbe_number": 17, "onset_of_direct_absorption_at_1_per_μm_eV": 3.98, "onset_above_band_gap_eV": 0.12, "onset_of_direct_absorption_at_10_per_μm_eV": 4.08, "direct_absorption_at_589_nm_per_μm": 0, "efficiency_of_an_ideal_solar_cell_0.5_μm_thick_by_direct_absorption_percent": 0.0}, "ground_state": {"method": "r²SCAN+rVV10", "program": "dft", "energy_above_hull_meV_per_atom": 289, "magnetic_order": "none"}, "notes_on_the_results": {"notes": ["Every transition is moved up by 0.74 eV, which makes the least direct gap 3.86 eV, as in HSE06. That is also its band gap.", "The transition across r²SCAN+rVV10's least direct gap, at the zone-boundary point k = (0.5, 0, 0), is forbidden or nearly so: its Kane energy 2|p|²/m is under 0.01 eV. The first transition at that point whose mean Kane energy is 1 eV or more lies 0.17 eV higher.", "The polarisations' onsets lie close together: their spread, from where one reaches 1 per μm to where all do, is 0.05 eV.", "Up to 11 eV, the mean ε₂, smoothed by 0.1 eV, has peaks of 5.3 at 4.4 eV, 3.3 at 5.8 eV and 1.9 at 7.9 eV."]}, "run_times": {"this_property": ["HSE06 single point with band energies (52 atoms, 12 k-points, bands at 6 k-points): 36 s on 16 vCPUs (AMD EPYC).", "r²SCAN+rVV10 single point with independent-particle optics (52 atoms, 40 k-points, 20-point k-mesh for the optics, 213 bands, k·p interpolation between the k-points): 40 s on 16 vCPUs (AMD EPYC).", "r²SCAN+rVV10 single point with independent-particle optics (52 atoms, 40 k-points, 1 k-point for the optics, 75 empty bands): 30 s on 16 vCPUs (AMD EPYC).", "Together these used 28 vCPU-minutes."]}}